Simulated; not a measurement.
{"formula": "K7Nb(SO4)6", "space_group": "R-3", "property": "point defect", "of": {"defect": "K vacancy", "site": ["K", "3a", 0, 0, 0]}, "method": {"name": "r²SCAN supercell at one k-point, searched from several starting structures in PBEsol, corrected for its size, and set against HSE06's band edges", "program": "VASP 6.6.1, with our DFT code for the band edges and the permittivity, and pydefect 0.10.1 for the correction"}, "notes": ["The remaining notes are on the crystal's structure and ground state.", "In a wide-gap oxide of Ti, V, Nb, Ta, Mo or W, the gap in r²SCAN is typically 0 to 15% below the measured edge of absorption, by our tests."], "caution": "Some of these results are doubtful; see the notes after them.", "structure": {"cell": {"a": 15.263, "c": 9.234}, "sites": [["K", "3a", 0, 0, 0], ["K", "18f", 0.0497, 0.447, 0.7814], ["Nb", "3b", 0, 0, 0.5], ["S", "18f", 0.0333, 0.1914, 0.7249], ["O", "18f", -0.0042, 0.7385, 0.3347], ["O", "18f", 0.0114, 0.8473, 0.1325], ["O", "18f", 0.0149, 0.9026, 0.3775], ["O", "18f", 0.0887, 0.8579, 0.7235]], "relaxed_in": "r²SCAN", "starting_structure": "a measured one from the Crystallography Open Database"}, "values": {"stable_charges": null, "transition_levels": null, "formation_energy_with_fermi_level_at_valence_band_top_eV": null, "formation_energy_with_fermi_level_in_mid_gap_eV": null}, "ground_state": {"method": "r²SCAN", "program": "our DFT code", "energy_above_hull_meV_per_atom": 0, "magnetic_order": "none"}, "notes_on_the_results": {"notes": ["Charges from +1 to −1 were calculated, in a supercell of 76 atoms whose images lie 10.7 Å apart. There, at one mean-value k-point, away from Γ, VASP relaxed seven defect structures with PBEsol, and then, with r²SCAN, the best at each charge that the defect held. A relaxation stops, often at its first step in the second functional, once it is predicted to gain under 4 meV more in the first or 8 meV in the second, and that gain is counted. One that runs out of steps may have up to 50 meV left. The size correction (after Kumagai and Oba) uses a static permittivity taken as 6.5 to 9.0 by axis. In our DFT code's perturbation theory with r²SCAN a polar vibration is too near zero in frequency to fix the permittivity, and that vibration is taken as real and very soft. Of two sites it is on the one that is lowest at a charge of −1, by 0.28 eV in PBEsol. Its other charges were started only there, and on another site its levels may differ.", "The band edges are HSE06's, by our DFT code, 4.5 eV apart. Aligned by the mean electrostatic potential, HSE06's valence-band top lies 0.84 eV below r²SCAN's, and its conduction-band bottom 0.30 eV above r²SCAN's, whose gap is 3.36 eV with the supercell's settings. Unless it is said below, a deep level stays put while those edges move, so its depth changes by that edge's shift.", "The defect's levels aren't settled, since at a charge of +1 the whole cell rearranged. Started from the same rearrangement, the perfect supercell gains nothing that matters in PBEsol, so the rearrangement is the defect's own, and reaches too far for this cell.", "The study goes on without counting those runs of the defect, so none of the numbers below is settled. That leaves no calculated state at a charge of +1, though one there may be stable. It may lie far lower, so any formation energy below may be far too high, and any charge beyond those that were calculated is a guess. As the Fermi level rises through the gap, the defect's charge goes from 0 to −1. (0/−1) lies 1.91 eV above the valence-band top and 2.59 eV below the conduction-band bottom: its hole traps itself on a pair of O that were 2.42 Å apart. That comes from the closed shell's own orbital, counted from the band edge, which avoids the self-interaction that spreads such a carrier. This level moves with that edge, so HSE06's shift is no part of its depth.", "At a charge of −1, its 6 nearest O (at first 2.71 Å away) move about 0.15 Å outwards. At a charge of 0 the defect has the trapped hole. It is shared by two O, which close from 2.42 to 2.23 Å and hold 48% and 43% of its orbital.", "Formation energy, not settled: 0.79 eV with the Fermi level in mid-gap (1.13 eV at the valence-band top and −1.46 eV at the conduction-band bottom), under the conditions of growth that favour the defect most, with a chemical potential, counted from the element at 0 K, of −3.91 eV for K, in equilibrium with O₂ gas at 1000 K and 1 bar, solid K₃Nb(SO₄)₄ from the Materials Project and solid K₂S₂O₇ from the Materials Project. Under the conditions that favour it least, it costs 0.59 eV more. Where the energy is below zero, the defect would form until it had moved the Fermi level.", "At a charge of 0 the defect can capture an electron from the conduction-band bottom, which frees 2.59 eV. Its luminescence isn't settled, since its levels aren't, so these numbers are only for information. The atoms then move, by 3.3 amu^½ Å in mass-weighted distance, and give 1.50 eV to phonons, so the emission peaks at 1.09 eV. Of that relaxation, 0.46 eV is the correction for the cell's size, mostly for the ions' polarisation beyond it. The motion and its forces are only those within the cell. By the forces that set off that motion, the phonons' mean energy is 80 meV, and so the Huang–Rhys factor is 19. That makes the band 0.81 eV wide at half its height in the cold, and 0.85 eV at 300 K. The two states' parabolas cross 0.20 eV up, which is the classical barrier to capture without light. Any error in HSE06's gap passes into these energies.", "At a charge of +1 at least one starting structure didn't settle, or rearranged the whole cell, and is left out.", "These further numbers aren't settled. A state at a charge of +1 isn't counted, since the whole cell rearranged. If it is counted, then by r²SCAN's own states, at +1, 0 and −1, without the trapped one, (+1/−1) lies 0.48 eV above the valence-band top."], "on_the_method": {"known_error": "This sort of defect wasn't checked systematically, but donors' levels deeper than 0.1 eV were 0.4 eV from measured ones on average, and anion vacancies' 0.6 eV; formation energies were 0.5 eV off for Schottky and Frenkel pairs, nearly all in halides, and a like calculation of neutral oxygen vacancies was 0.8 eV off."}}, "run_times": {"this_property": ["Our DFT code, r²SCAN single point (38 atoms, 3×3×3 k-mesh): 15 s on 4 vCPUs (AMD EPYC).", "Our DFT code, HSE06 single point (38 atoms, 2×2×2 k-mesh): 78 s on 16 vCPUs (AMD EPYC).", "Our DFT code, r²SCAN single point with band energies (38 atoms, 32 k-points, bands at 4 k-points): 9 s on 16 vCPUs (AMD EPYC).", "Our DFT code, r²SCAN DFPT Γ-point phonons, permittivity and Born charges with their ground state (38 atoms, 3×3×3 k-mesh, further k-points of its own for the field's response): 88 s on 16 vCPUs (AMD EPYC).", "pydefect, finite-size charge corrections, 9 runs: 2 to 4 s each on 4 vCPUs (AMD EPYC), summing to 22 s.", "Its runs, timed or not, include those on the perfect crystal, and any on an element, but not those behind its hull of competing phases."]}}